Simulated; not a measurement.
{"formula": "Li2SrPbI6", "space_group": "R3", "property": "relaxed structure and formation energy", "method": {"name": "r²SCAN+rVV10", "program": "dft"}, "notes": ["A learned potential took the relaxation's first steps, and DFT finished it. No distortion of lower symmetry was looked for, except any that an order of spins or orbitals brings, so the crystal may be unstable against one.", "The values with spin–orbit coupling rest on a further run, with no atom moved. All the others leave it out. In our tests on four compounds of Pb, formation energies lay 0.12 eV per atom below measured enthalpies on average without the coupling, and 0.03 below with it.", "The hull is built from a list of measured and predicted phases of these elements, in the same method. Most of those were relaxed by a learned potential and then loosely by DFT, which in a few left the potential's cell as it was.", "Without spin–orbit coupling, which lowers free atoms of Tl, Pb, Bi and Po, the cohesive energy is too high.", "A label such as Li1 counts that element's sites, in the structure's order.", "The formation energy is relative to bcc Li, fcc Sr (ferromagnetic in r²SCAN+rVV10, unlike the real metal; the moments lower that metal by about 8 meV per Sr atom), fcc Pb and solid I₂.", "Our list of phases has no other structure of this formula, so none was compared.", "Without spin–orbit coupling, the gap in r²SCAN+rVV10 of a halide of Tl or Pb is typically about 10% too narrow.", "With spin–orbit coupling a gap in r²SCAN+rVV10 is usually too narrow, so it needn't be nearer the real one than the gap without."], "structure": {"cell": {"a": 7.817, "c": 21.017}, "sites": [["Li", "3a", 0, 0, 0], ["Li", "3a", 0, 0, 0.4964], ["Sr", "3a", 0, 0, 0.192], ["Pb", "3a", 0, 0, 0.689], ["I", "9b", 0.0012, 0.3746, 0.7541], ["I", "9b", 0.0018, 0.6217, 0.255]], "relaxed_in": "r²SCAN+rVV10", "before_relaxation": {"source": "a calculated one from the Alexandria database", "space_group": "R3", "cell": {"a": 7.921, "c": 21.367}, "sites": [["Li", "3a", 0, 0, 0], ["Li", "3a", 0, 0, 0.4951], ["Sr", "3a", 0, 0, 0.1914], ["Pb", "3a", 0, 0, 0.6879], ["I", "9b", 0.0043, 0.3758, 0.7543], ["I", "9b", 0.0043, 0.6237, 0.2552]]}}, "values": {"formation_energy_eV_per_atom": -1.321, "energy_above_hull_meV_per_atom": 28, "cohesive_energy_eV_per_atom": 3.02, "band_gap_eV": 3.43, "gap_is_direct": false, "least_direct_gap_eV": 3.68, "density_g_per_cm3": 4.79, "volume_Å3_per_atom": 37.08, "magnetic_order": "none", "formation_energy_with_spin_orbit_eV_per_atom": -1.282, "band_gap_with_spin_orbit_eV": 2.55, "least_direct_gap_with_spin_orbit_eV": 2.63, "dimensions_of_bonding": 3, "is_polar": true, "nearest_neighbours_Å": {"Li–I": 2.94, "Pb–I": 3.23, "Sr–I": 3.25}, "neighbours": {"Li1": "6 I (3 at 2.96 and 3 at 3.07 Å) [LiI₆ octahedron]", "Li2": "6 I (3 at 2.94 and 3 at 3.11 Å) [LiI₆ octahedron, angles 85 to 93°]", "Sr": "6 I (3 at 3.25 and 3 at 3.29 Å) [SrI₆ octahedron, angles 80 to 104°]", "Pb": "6 I at 3.23 Å [PbI₆ octahedron, angles 82 to 103°]", "I1": "2 Li at 2.94 and 3.07 Å, 1 Pb at 3.23 Å and 1 Sr at 3.29 Å", "I2": "2 Li at 2.96 and 3.11 Å, 1 Pb at 3.23 Å and 1 Sr at 3.25 Å"}, "lowest_mixture_of_other_formulas": [{"formula": "LiI", "space_group": "Fm-3m", "share_of_atoms": 0.4, "formation_energy_eV_per_atom": -1.365, "structure_is_from": "the Materials Project"}, {"formula": "PbI2", "space_group": "P6_3mc", "share_of_atoms": 0.3, "formation_energy_eV_per_atom": -0.732, "structure_is_from": "the Materials Project"}, {"formula": "SrI2", "space_group": "Pnma", "share_of_atoms": 0.3, "formation_energy_eV_per_atom": -1.944, "structure_is_from": "the Materials Project"}], "energy_above_that_mixture_meV_per_atom": 28}, "notes_on_the_results": {"notes": ["Through its 6 I, Li1 shares a face with 1 Sr, edges with 3 Pb, and corners with 6 Li (Li–I–Li 141 to 143°) and 3 Sr. Through its 6 I, Li2 shares a face with 1 Pb, edges with 3 Sr, and corners with 6 Li (Li–I–Li 141 to 143°) and 3 Pb. Through its 6 I, Sr shares a face with 1 Li, edges with 3 Li, and corners with 3 Li and 6 Pb. Through its 6 I, Pb shares a face with 1 Li, edges with 3 Li, and corners with 3 Li and 6 Sr.", "No moments survive from a start with parallel spins.", "The band gap is indirect, from a point near k = (0.03, 0.2, 0.04) to the zone-boundary point k = (0, 0, 1.5). The least direct gap lies at a point near k = (0.04, 0.15, 0.33). Here k is in the reciprocal axes of the conventional cell."], "on_the_method": {"known_error": "On compounds with a large volume per atom in our tests, it missed measured formation enthalpies by 0.06 eV per atom and volumes by 1.7% on average. Its competing phases and elements may have used any of our builds. Put on one zero, their energies agreed within 0.13 meV per atom in nine of ten, but about one magnetic run in fifty ended in another state."}}, "run_times": {"relaxation_and_ground_state": ["The learned potential PET-MAD, first guess at the structure, which DFT may not use (10 atoms): 13 s on 4 vCPUs (Intel Xeon).", "r²SCAN+rVV10 single point, 2 runs (10 atoms): 9 s (16 k-points) and 26 s (3×3×3 k-mesh, spin-polarised) on 4 vCPUs (Intel Xeon).", "r²SCAN+rVV10 relaxation (10 atoms, 3×3×3 k-mesh, 7 steps): 36 s on 4 vCPUs (Intel Xeon).", "r²SCAN+rVV10 relaxation (10 atoms, 5×5×5 k-mesh, 2 steps): 8 s on 16 vCPUs (Intel Xeon).", "r²SCAN+rVV10 single point with band energies, 2 runs (10 atoms, 3×3×3 k-mesh): 16 s (bands at 46 k-points) and 22 s (bands at 54 k-points) on 16 vCPUs (Intel Xeon).", "r²SCAN+rVV10 single point with band energies (10 atoms, 3×3×3 k-mesh, bands at 21 k-points): 23 s on 4 vCPUs (Intel Xeon).", "r²SCAN+rVV10+SOC single point with band energies, 2 runs (10 atoms, 16 k-points): 17 s (with a search for the band edges over many further k-points) and 22 s (bands at 12 k-points) on 16 vCPUs (Intel Xeon).", "Together these used 30 vCPU-minutes."]}}